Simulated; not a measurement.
{"formula": "Ti12ZnAl3", "space_group": "P4/mmm", "property": "altermagnetism and spin splitting", "method": {"name": "r²SCAN", "program": "dft", "known_error": "Its classing of a given order agreed with a second analysis for all 137 antiferromagnets in our tests, so it is as sure as the calculated order and structure."}, "caution": "The crystal's structure or ground state is in some doubt; see the notes after the results.", "structure": {"cell": {"a": 4.048, "c": 16.091}, "sites": [["Ti", "1a", 0, 0, 0], ["Ti", "1b", 0, 0, 0.5], ["Ti", "2g", 0, 0, 0.2476], ["Ti", "4i", 0, 0.5, 0.1241], ["Ti", "4i", 0, 0.5, 0.3746], ["Zn", "1c", 0.5, 0.5, 0], ["Al", "1d", 0.5, 0.5, 0.5], ["Al", "2h", 0.5, 0.5, 0.2485]], "relaxed_in": "r²SCAN", "starting_structure": "a calculated one from the Alexandria database"}, "values": {"is_altermagnet": false, "largest_spin_moment_within_a_sphere_μB": 0.56, "best_other_order_less_best_altermagnet_meV_per_magnetic_atom": -6.7}, "ground_state": {"method": "r²SCAN", "program": "dft", "energy_above_hull_meV_per_atom": 23, "magnetic_order": "antiferromagnetic"}, "notes_on_the_results": {"notes": ["In the calculated order, spins are opposed in all of the Ti4–Ti4 pairs at 2.86 Å and in all of the Ti5–Ti5 pairs at 2.86 Å. An element's sites are numbered as they come in the structure. The real crystal's pattern can be another.", "It isn't an altermagnet, since an inversion takes one spin's atoms to the other's, which makes the two spins' bands the same at every k-point. Of the orders that were searched, the best altermagnet lies 6.7 meV per magnetic atom higher. That compares the best order of each sort on the structure and k-points of the search's rougher runs, and so leaves out what each gains by relaxing.", "The remaining notes are on the crystal's structure and ground state.", "DFT often gives a metal weak moments that the real one lacks, so this one's may not be real."]}}